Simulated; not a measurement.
{"formula": "LaYbO3", "space_group": "Pnma", "property": "magnetic ordering temperature, exchange couplings and magnons", "method": {"name": "r²SCAN fit to collinear orders' energies, with a classical Monte Carlo", "program": "The DFT code and UppASD 6.0.2", "known_error": "Our tests had too few crystals with such spins to give its error."}, "notes": ["These values belong to the calculated collinear order, which may well not be the real one, and another order would have others.", "The couplings are from the energies of collinear orders, with the relaxed crystal held. 15 runs were made, in cells of up to 40 atoms. The k-meshes have 32 to 72 points.", "The Curie–Weiss temperature is much rougher than an ordering temperature, and can have the wrong sign where couplings compete.", "With the same couplings, quantum spins S would have mean-field and Curie–Weiss temperatures (S + 1)/S times as large as these classical ones.", "The remaining notes are on the crystal's structure and ground state.", "r²SCAN binds trivalent Yb too weakly, by about 0.6 eV for each Yb atom beyond its usual error, and divalent YbCl₂ by 0.4, in our tests against measurement. It also puts Yb's filled 4f levels too high, which narrows the gap of a compound of divalent Yb or closes it.", "Beside the open 4f shell of trivalent Ce, Eu or Yb, the gap in r²SCAN usually opens at the 4f levels, and was 4 to 8 times too narrow in our tests on five oxides.", "With spin–orbit coupling a gap in r²SCAN is usually too narrow, so it needn't be nearer the real one than the gap without.", "r²SCAN can choose the wrong magnetic order, or give one to a crystal that really has none."], "caution": "The crystal's structure or ground state is in some doubt; see the notes after the results.", "structure": {"cell": {"a": 6.015, "b": 8.406, "c": 5.835}, "sites": [["La", "4c", 0.0491, 0.25, 0.4845], ["Yb", "4a", 0, 0, 0], ["O", "4c", 0.4452, 0.25, 0.6225], ["O", "8d", 0.1975, 0.5658, 0.6966]], "relaxed_in": "r²SCAN", "starting_structure": "a calculated one from the Materials Project"}, "values": {"curie_temperature_K": null}, "measured": ["The measured magnetic order is antiferromagnetic, in a slightly canted G-type pattern, at 1.5 K, by neutron diffraction, on a powder (Martinelli et al., Journal of Physics: Condensed Matter, 2013).", "The measured Néel temperature is 2.4 K, by magnetisation and neutron diffraction, on a powder (Martinelli et al., Journal of Physics: Condensed Matter, 2013).", "Another published value of the Néel temperature is 2.7 K (quoted by Wikipedia).", "A real order can be non-collinear, or repeat over a longer distance than any of the few arrangements that are calculated."], "ground_state": {"method": "r²SCAN", "program": "dft", "energy_above_hull_meV_per_atom": 0, "magnetic_order": "ferromagnetic", "kind_of_order_is_decided_in_this_method": false}, "notes_on_the_results": {"notes": ["Because of the f moments of Yb, none of the figures below is given as a value.", "They are fitted to E = −Σ J e·e over pairs of unit vectors, so a positive J favours parallel spins. There are 7 couplings, out to 7.2 Å, which take in those of longer bonds. Of the couplings, 4 are too small to tell from none, and taken as none. The fit misses the energies by 0.02 meV per spin, where those energies span 1.9 meV per spin. The spins are Yb 1.0 μB, by the orders' net moments. Spin–orbit coupling is left out, and the functional describes the f moments of Yb badly, so what follows may be far from the truth.", "The chief couplings in meV, each with the first atom's number of such neighbours: Yb–Yb +0.31 (6 at 4.19 Å), +0.01 (4 at 5.93 Å).", "All of one atom's couplings add up to: Yb +1.88 meV.", "In the model this order is stable against every small turn, so no spiral, canting or other order lies lower.", "In a classical Monte Carlo (UppASD) it orders at 5.2 K, against 7.3 K in mean field. The Curie–Weiss temperature is +7.3 K.", "Magnons, by UppASD's linear spin-wave theory without anisotropy: their band is 7.4 meV wide, and the stiffness D of ħω = Dq² is 11 meV Å². That is an exchange stiffness A of 0.06 pJ/m.", "The remaining notes are on the crystal's structure and ground state.", "The crystal's relaxation began in space group Pna2_1 with 20 atoms in the primitive cell, and ended within 0.03 Å of the higher symmetry of space group Pnma.", "The magnetic order is undecided, since the lowest states are too close to rank with confidence.", "The gap depends on the order: in r²SCAN and on the same k-points, another state, with opposed spins and no net moment, has a gap that is 0.10 eV wider."]}, "run_times": {"this_property": ["r²SCAN single point, 14 runs (spin-polarised): from 3.0 min (20 atoms, 72 k-points) to 9.6 min (40 atoms, 36 k-points) on 16 vCPUs (AMD EPYC), summing to 83 min.", "r²SCAN single point (20 atoms, 72 k-points, spin-polarised): 4.8 min on 4 vCPUs (AMD EPYC).", "UppASD, classical Heisenberg Monte Carlo temperature scan with the model's ground state and spin waves (4 spins and 20 couplings per cell, supercells of some thousands of spins): 20 s on 16 vCPUs (AMD EPYC).", "Together these used 23 vCPU-hours."]}}